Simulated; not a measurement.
{"formula": "YMnInS3", "space_group": "Cmcm", "property": "band gap and magnetic moments under pressure", "method": {"name": "r²SCAN, from cells of slightly less and more volume with the shape and atoms relaxed, at 0 K", "program": "dft", "known_error": "In our tests of r²SCAN on nine mostly stiff crystals without moments, the gap's dE/d ln V was on average 1.0 eV from the measured one and its dE/dP 7 meV per GPa, though a soft crystal's error per GPa can be many times that, and those tests say nothing of a magnet's slopes."}, "notes": ["The remaining notes are on the crystal's structure and ground state.", "r²SCAN can choose the wrong magnetic order, or give one to a crystal that really has none."], "caution": "Some of these results are doubtful; see the notes after them.", "structure": {"cell": {"a": 3.989, "b": 13.892, "c": 10.71}, "sites": [["Y", "4a", 0, 0, 0], ["Mn", "4c", 0, 0.4548, 0.25], ["In", "4c", 0, 0.7417, 0.25], ["S", "4c", 0, 0.0553, 0.25], ["S", "8f", 0, 0.3723, 0.0588]], "relaxed_in": "r²SCAN", "starting_structure": "a calculated one from the Open Quantum Materials Database"}, "values": {"gap_slope_with_pressure_meV_per_GPa": -95.2, "gap_slope_with_log_volume_eV": 2.48, "least_direct_gap_slope_with_log_volume_eV": 2.06, "log_moment_slope_with_log_volume": 0.04, "hydrostatic_bulk_modulus_GPa": 26.0}, "ground_state": {"method": "r²SCAN", "program": "dft", "energy_above_hull_meV_per_atom": 96, "band_gap_eV": 1.72, "magnetic_order": "antiferromagnetic"}, "notes_on_the_results": {"notes": ["With 2% less and more volume (steps of 0.02 in ln V), and the shape and atoms relaxed, in the same magnetic order, the pressure changes by +0.55 and −0.49 GPa, which is a bulk modulus of 26.0 GPa. Each 1% of volume changes a by 0.17%, b by 0.66% and c by 0.17%.", "The r²SCAN gap changes by −50 meV when squeezed and by +49 meV when stretched, so dE/d ln V is 2.48 eV and dE/dP is −95.2 meV per GPa.", "The least direct gap changes by −43 meV when squeezed and by +40 meV when stretched, so its dE/d ln V is 2.06 eV and its dE/dP is −79.1 meV per GPa.", "The integral of the spin density's size, which is 0.81 μB per atom, changes by −0.09% when squeezed and by +0.06% when stretched, so d ln m/d ln V is 0.04.", "In this method a strain lowers the structure's energy, so it is mechanically unstable, and these results are for it with its symmetry kept.", "The remaining notes are on the crystal's structure and ground state.", "Without a U, the gap in r²SCAN of a compound with moments on an open d shell can be several times too narrow."]}, "run_times": {"this_property": ["r²SCAN relaxation in a fixed cell, 7 runs (24 atoms, 72 k-points, spin-polarised): from 50 s (1 step) to 2.2 min (5 steps) on 16 vCPUs, summing to 10 min.", "r²SCAN single point with band energies, 3 runs (24 atoms, 72 k-points, bands at 18 k-points, spin-polarised): 22 to 62 s each on 16 vCPUs, summing to 1.8 min.", "Together these used 3.2 vCPU-hours."]}}